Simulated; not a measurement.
{"material": "amorphous SiO₂/largely crystalline HfO₂ with an oxide layer of 75% Yb and 25% Ti", "family": "dipole layers between amorphous silica and largely crystalline hafnia", "design": {"dopant": "Ti", "codopant": "Yb", "share": 75}, "added_cations_1e14_per_cm2": {"Ti": 1.81, "Yb": 5.44}, "method": "Learned potentials made this structure. NEP89 quenched the two films, and PET-MAD relaxed them, and then, with every mass set to 25 u, melted the middle of the stack at 5000 K, held it at 3200 K for 4.5 ps, cooled it to 1400 K in 9 ps and then to 100 K, and relaxed it. r²SCAN in VASP at 420 eV (PAW, Γ point, dipole correction) then relaxed it for up to 12 steps, towards 0.12 eV/Å. Atoms tagged 0 stayed where the potentials put them, and those tagged 2 moved as one body. A threshold shift is the vacuum step of a blank, which is the same stack with a layer of HfO₂, less this stack's. The learned potential is poor for open 4f shells, so it melted Lu in place of Yb, and only the DFT relaxation tells the two apart. There Yb is trivalent, with its 4f electrons held in the core, so their levels are left out of the gap. Our DFT code has no PAW file of Eu, Gd or Yb with 4f in the core, so VASP calculated these cells. The undoped ones are our DFT code's.", "check_against_measurements": "This method missed its check: for six elements, differences between mean shifts were 0.32 V off, where 0.25 was allowed and predicting no change gives 0.44. That supports a large change's direction, and not its size. The other quantities are unchecked. Measured with Ti alone, in other stacks: about +0.25 V for 1 nm of its oxide (Maeng et al., Applied Physics Letters 96, 082905, 2010). No measured shift was compared for Yb.", "limits": "There is no silicon channel, gate metal or fixed charge, and the layer was put at the interface by hand. The potentials have no explicit long-range electrostatics. PET-MAD's energies favour large dipoles more than r²SCAN's do, so it probably exaggerates differences between layers. The slab's free faces can set its gap. The melt's height is fixed by an assumed volume for each oxide, which the added thickness mostly repeats.", "note": "This is one small glass. Its step scatters from glass to glass by 0.6 to 1.2 V, depending on the layer, so only the mean of many is a prediction. A state's shares are of its weight inside VASP's PAW spheres, and another division would give other shares.", "zero_of_the_shifts": "The blank only adds HfO₂ to HfO₂, which should shift nothing, yet its vacuum step lies 0.26 ± 0.05 V from that of the stack with no layer, for an unknown cause. So the zero of these shifts is unsure by about that much, and those from the blank were mostly more negative than the measured ones. This layer's mean shift is negative from the blank and positive from the stack with no layer, so the calculation doesn't show which way it moves a threshold.", "threshold_shift_of_all_cells_V": {"mean": -0.137, "standard_error": 0.068, "cells": 126, "mean_from_the_stack_with_no_layer": 0.123}, "r2SCAN": {"vacuum_step_hafnia_less_silica_eV": -0.823, "slab_gap_eV": 3.461, "highest_filled_state_shares": {"Si": 0.0, "O": 0.95, "Hf": 0.05, "Yb": 0.0, "Ti": 0.0}, "lowest_empty_state_shares": {"Si": 0.0, "O": 0.08, "Hf": 0.03, "Yb": 0.01, "Ti": 0.88}, "threshold_shift_V": -0.705, "largest_force_left_eV_per_angstrom": 0.899, "dopants": {"Ti": {"effective_coordination_number": 5.11, "oxygen_bond_angstrom": 1.937, "share_of_its_oxygens_on_Si": 0.33, "share_of_its_oxygens_on_Hf": 0.67}, "Yb": {"effective_coordination_number": 5.69, "oxygen_bond_angstrom": 2.208, "share_of_its_oxygens_on_Si": 0.26, "share_of_its_oxygens_on_Hf": 0.78}}, "Si_O_Si_bridges": 42, "oxygens_on_one_Si": 12, "O_O_bonds": 0}, "structure_from_the_learned_potentials": {"cell_angstrom": [10.5, 10.5, 29.0], "elements": "Si O O O O O O O O O Si O Si O O Si Si Si O O O O Si O O O O O Si O O Si O O O Si Si O O O O O O O O Si O Si O O Si Si Si O Si Si Si Si O O Si O O Si O O O Si O O Si O O O Hf Hf Hf O O Hf Hf O O O O Hf O O O Hf O O Hf O O O Hf O O Hf Hf Hf O Hf O O O O Hf O Hf O O O Hf Hf O O O O Hf O Hf O Hf O O O O Hf O O O O O O O Hf O O O O Hf Hf O O O Yb O O O O O O O Ti O Ti Yb Yb O Yb Yb O Yb", "tags": "101111111000101100001001001001001111110001001000101111111000110011000111211211111111222211121212121221211221222221112122212122121222112111211222111111111111111111111", "positions_angstrom": [[6.536, 4.486, 12.076], [1.604, 3.578, 8.72], [9.066, 1.463, 9.892], [0.408, 2.819, 10.976], [7.738, 5.575, 12.128], [8.091, 9.64, 9.877], [7.423, 0.363, 12.174], [5.76, 4.764, 10.632], [5.6, 9.541, 10.728], [5.848, 6.997, 9.083], [1.526, 3.075, 7.187], [8.261, 9.441, 5.456], [7.704, 1.784, 12.916], [1.726, 1.472, 7.122], [9.888, 6.972, 11.908], [0.772, 6.884, 11.101], [8.939, 3.014, 6.102], [4.393, 4.19, 7.129], [9.164, 0.213, 7.579], [5.529, 4.785, 6.071], [4.188, 1.188, 10.453], [5.599, 0.946, 6.285], [9.341, 0.075, 5.961], [1.902, 7.416, 12.165], [7.541, 5.536, 7.64], [2.897, 3.779, 6.524], [8.434, 1.713, 17.605], [0.413, 10.182, 5.7], [8.28, 0.438, 8.9], [2.372, 0.986, 12.385], [4.138, 5.215, 8.362], [7.196, 8.347, 6.088], [1.12, 5.374, 10.617], [7.504, 8.197, 11.952], [0.883, 0.314, 9.916], [10.416, 1.267, 10.796], [1.52, 9.392, 9.535], [4.475, 2.339, 12.916], [1.435, 9.415, 7.94], [3.192, 10.084, 6.051], [8.231, 4.339, 5.399], [9.161, 2.194, 13.529], [5.116, 2.912, 7.825], [6.744, 0.899, 8.614], [8.368, 6.75, 9.841], [7.1, 5.345, 6.081], [7.702, 2.66, 7.126], [7.386, 6.855, 8.584], [3.005, 9.346, 10.239], [7.171, 6.848, 5.4], [1.509, 3.812, 10.318], [4.898, 5.797, 9.699], [3.479, 1.96, 11.706], [7.157, 2.988, 11.99], [4.378, 10.186, 9.892], [8.347, 6.884, 11.459], [7.15, 9.601, 11.2], [1.708, 10.411, 6.683], [7.702, 8.119, 7.618], [9.097, 1.572, 5.31], [9.775, 2.309, 18.442], [4.214, 7.865, 12.953], [4.488, 10.1, 8.28], [6.295, 1.896, 7.423], [0.764, 8.023, 9.95], [5.741, 0.481, 17.424], [5.653, 8.899, 6.106], [4.717, 10.113, 6.671], [10.487, 3.394, 6.613], [2.891, 3.349, 11.037], [3.387, 6.658, 12.259], [3.815, 6.434, 10.71], [4.472, 5.976, 23.689], [2.474, 5.939, 18.135], [4.043, 3.843, 14.223], [5.91, 9.479, 22.163], [5.449, 0.712, 15.376], [8.264, 4.368, 16.15], [5.987, 4.228, 17.96], [4.606, 9.602, 18.544], [7.252, 4.213, 19.532], [0.191, 2.334, 15.55], [8.827, 2.698, 19.748], [4.2, 7.093, 16.289], [2.03, 5.978, 23.638], [0.66, 2.478, 22.157], [9.722, 9.478, 23.689], [4.796, 0.729, 21.871], [0.25, 1.008, 18.277], [9.345, 5.636, 17.009], [6.094, 7.958, 18.025], [10.044, 7.728, 21.875], [2.203, 6.576, 16.187], [4.797, 7.727, 21.876], [6.102, 5.956, 20.046], [10.046, 4.229, 21.873], [1.047, 9.622, 16.379], [2.03, 2.478, 23.631], [8.549, 7.195, 16.269], [8.576, 4.226, 23.266], [5.913, 2.478, 22.168], [1.858, 4.239, 19.377], [9.722, 5.977, 23.689], [7.375, 7.68, 19.533], [6.616, 9.511, 15.296], [4.796, 4.226, 21.875], [2.072, 0.725, 21.676], [8.385, 9.272, 18.94], [0.661, 5.978, 22.163], [2.03, 9.481, 23.636], [3.324, 4.225, 23.264], [7.281, 2.48, 23.645], [7.324, 4.223, 21.682], [3.7, 7.926, 19.253], [4.569, 2.671, 18.132], [1.739, 7.644, 19.367], [7.324, 0.733, 21.682], [1.109, 2.499, 20.098], [7.323, 7.727, 21.681], [4.471, 9.477, 23.687], [3.324, 0.726, 23.261], [6.114, 2.476, 19.872], [5.91, 5.976, 22.165], [9.718, 10.043, 16.065], [3.325, 7.726, 23.265], [7.28, 9.481, 23.636], [3.899, 0.983, 19.245], [2.074, 4.229, 21.677], [5.983, 9.574, 20.045], [8.575, 7.727, 23.265], [9.724, 2.476, 23.686], [10.044, 0.727, 21.871], [0.626, 5.249, 15.965], [1.358, 0.215, 14.619], [4.471, 2.475, 23.69], [3.826, 4.14, 19.329], [10.406, 0.595, 12.254], [1.869, 0.703, 19.447], [7.281, 5.979, 23.638], [0.867, 5.95, 20.056], [4.668, 2.517, 15.968], [2.073, 7.727, 21.681], [0.661, 9.478, 22.161], [8.576, 0.727, 23.266], [2.082, 2.969, 14.263], [1.033, 9.446, 20.037], [4.142, 9.923, 14.648], [2.534, 9.459, 13.294], [0.887, 7.8, 17.47], [3.203, 5.384, 13.182], [10.495, 3.734, 17.972], [2.442, 2.86, 17.649], [2.566, 9.978, 17.78], [5.73, 4.707, 13.457], [3.083, 4.709, 15.823], [0.727, 1.63, 13.723], [6.901, 1.689, 14.367], [1.519, 3.526, 16.091], [4.697, 6.08, 18.277], [8.078, 9.102, 16.753], [8.422, 5.925, 18.902], [7.481, 0.767, 19.484], [8.577, 2.449, 15.623], [1.836, 8.24, 15.061], [5.263, 8.032, 14.769]]}, "structure_after_r2SCAN": {"cell_angstrom": [10.5, 10.5, 29.0], "elements": "Si O O O O O O O O O Si O Si O O Si Si Si O O O O Si O O O O O Si O O Si O O O Si Si O O O O O O O O Si O Si O O Si Si Si O Si Si Si Si O O Si O O Si O O O Si O O Si O O O Hf Hf Hf O O Hf Hf O O O O Hf O O O Hf O O Hf O O O Hf O O Hf Hf Hf O Hf O O O O Hf O Hf O O O Hf Hf O O O O Hf O Hf O Hf O O O O Hf O O O O O O O Hf O O O O Hf Hf O O O Yb O O O O O O O Ti O Ti Yb Yb O Yb Yb O Yb", "tags": "101111111000101100001001001001001111110001001000101111111000110011000111211211111111222211121212121221211221222221112122212122121222112111211222111111111111111111111", "positions_angstrom": [[6.274, 4.458, 11.965], [1.604, 3.578, 8.72], [9.026, 1.519, 9.845], [0.419, 2.762, 10.943], [7.516, 5.522, 12.172], [8.095, 9.636, 9.87], [7.255, 0.378, 12.061], [5.601, 4.808, 10.536], [5.562, 9.406, 10.664], [5.848, 6.997, 9.083], [1.526, 3.075, 7.187], [8.261, 9.441, 5.456], [7.419, 1.852, 12.687], [1.726, 1.472, 7.122], [9.822, 6.786, 11.922], [0.7, 6.852, 11.084], [8.939, 3.014, 6.102], [4.393, 4.19, 7.129], [9.164, 0.213, 7.579], [5.529, 4.785, 6.071], [4.233, 1.124, 10.479], [5.599, 0.946, 6.285], [9.341, 0.075, 5.961], [1.803, 7.59, 12.062], [7.541, 5.536, 7.64], [2.897, 3.779, 6.524], [7.879, 2.001, 16.842], [0.413, 10.182, 5.7], [8.28, 0.438, 8.9], [2.166, 0.815, 12.082], [4.138, 5.215, 8.362], [7.196, 8.347, 6.088], [1.153, 5.347, 10.639], [7.504, 8.161, 11.927], [0.696, 0.174, 9.93], [10.337, 1.24, 10.77], [1.437, 9.316, 9.526], [4.126, 2.025, 13.107], [1.435, 9.415, 7.94], [3.192, 10.084, 6.051], [8.231, 4.339, 5.399], [8.831, 2.51, 13.143], [5.116, 2.912, 7.825], [6.744, 0.899, 8.614], [8.323, 6.67, 9.867], [7.1, 5.345, 6.081], [7.702, 2.66, 7.126], [7.386, 6.855, 8.584], [2.941, 9.319, 10.174], [7.171, 6.848, 5.4], [1.519, 3.786, 10.331], [4.817, 5.895, 9.663], [3.347, 1.8, 11.664], [6.764, 2.939, 11.685], [4.344, 10.116, 9.882], [8.261, 6.782, 11.49], [7.103, 9.546, 11.164], [1.708, 10.411, 6.683], [7.702, 8.119, 7.618], [9.097, 1.572, 5.31], [9.172, 2.609, 17.845], [4.122, 8.027, 13.034], [4.488, 10.1, 8.28], [6.295, 1.896, 7.423], [0.66, 7.926, 9.868], [5.442, 0.696, 16.91], [5.653, 8.899, 6.106], [4.717, 10.113, 6.671], [10.487, 3.394, 6.613], [2.89, 3.296, 11.112], [3.317, 6.896, 12.209], [3.791, 6.625, 10.676], [3.651, 6.402, 22.974], [1.654, 6.319, 17.572], [3.486, 3.934, 13.986], [5.09, 9.905, 21.448], [4.911, 1.024, 14.868], [7.624, 5.13, 15.824], [5.245, 4.678, 17.358], [3.865, 9.88, 17.737], [6.579, 4.727, 18.818], [-0.412, 2.549, 15.217], [8.011, 3.105, 18.962], [3.49, 7.166, 15.774], [1.21, 6.404, 22.923], [-0.16, 2.904, 21.442], [8.902, 9.904, 22.974], [3.975, 1.155, 21.156], [-0.424, 1.227, 17.588], [8.652, 6.589, 16.474], [5.277, 8.394, 17.19], [9.224, 8.154, 21.16], [1.524, 6.769, 15.619], [3.976, 8.153, 21.161], [5.368, 6.418, 19.349], [9.226, 4.655, 21.158], [0.326, 9.883, 15.876], [1.21, 2.904, 22.916], [7.446, 7.954, 15.824], [7.756, 4.652, 22.551], [5.093, 2.904, 21.453], [1.024, 4.662, 18.797], [8.902, 6.403, 22.974], [6.55, 8.211, 18.796], [6.183, 10.0, 14.528], [3.976, 4.652, 21.16], [1.251, 1.151, 20.961], [7.626, 9.774, 18.336], [-0.159, 6.405, 21.448], [1.21, 9.907, 22.921], [2.504, 4.651, 22.549], [6.461, 2.906, 22.93], [6.504, 4.649, 20.967], [3.006, 8.242, 18.652], [3.836, 3.116, 17.669], [1.017, 8.122, 18.728], [6.503, 1.159, 20.967], [0.139, 2.852, 19.372], [6.502, 8.153, 20.966], [3.651, 9.903, 22.972], [2.504, 1.152, 22.546], [5.309, 2.951, 19.221], [5.09, 6.402, 21.45], [9.189, 10.375, 15.085], [2.505, 8.152, 22.55], [6.46, 9.907, 22.921], [3.203, 1.263, 18.43], [1.254, 4.655, 20.962], [5.167, 9.88, 19.326], [7.755, 8.153, 22.55], [8.904, 2.902, 22.971], [9.224, 1.153, 21.156], [-0.105, 5.567, 15.39], [1.271, 0.571, 14.562], [3.651, 2.901, 22.975], [3.005, 4.584, 18.755], [10.12, 0.623, 12.238], [1.168, 1.08, 18.796], [6.461, 6.405, 22.923], [0.057, 6.397, 19.382], [4.127, 2.783, 15.661], [1.253, 8.153, 20.966], [-0.16, 9.904, 21.446], [7.756, 1.153, 22.551], [1.522, 3.196, 13.852], [0.212, 9.872, 19.4], [3.662, 9.897, 15.086], [2.369, 9.57, 13.338], [-0.136, 7.98, 16.885], [2.94, 5.591, 13.038], [9.879, 4.038, 17.317], [1.705, 3.068, 17.25], [1.734, 9.987, 17.42], [5.34, 4.542, 13.277], [2.451, 4.852, 15.515], [0.246, 1.795, 13.604], [6.62, 1.981, 14.135], [0.794, 3.853, 15.736], [3.866, 6.405, 17.752], [7.495, 10.125, 16.14], [7.715, 6.499, 18.309], [6.606, 1.226, 18.752], [8.056, 3.266, 15.118], [1.096, 8.458, 14.635], [5.243, 8.128, 14.948]]}, "run_times": ["melt and quench of 2 cells with the learned potential PET-MAD, 64 runs (165 atoms): 2,220 to 6,643 s each on 4 vCPUs (AMD EPYC, Intel Xeon).", "r²SCAN relaxation in VASP, 127 runs (165 atoms): 1,233 to 15,288 s each on 16 vCPUs (AMD EPYC, Intel Xeon).", "HSE06 single point in VASP, 4 runs (165 atoms): 1,239 to 1,842 s each on 16 vCPUs (AMD EPYC, Intel Xeon)."]}